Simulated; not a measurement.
{"formula": "LaMg4Pd2", "space_group": "Cmmm", "property": "orbital make-up of the electronic states", "method": {"name": "r²SCAN, with Löwdin's projections of the states", "program": "our DFT code", "known_error": "In our tests on 61 crystals, our DFT code and VASP agreed within 0.05 eV on a centre and 1 point on a share nine times in ten, but another choice of orbitals often changes a share by 10 to 60% of itself, and typically moves a centre by 0.1 eV, or by 0.3 for an early metal's d and 0.7 for a metal's p."}, "notes": ["Our DFT code projects the states on free atoms' orbitals, made orthogonal by Löwdin's method, and our own script averages over energy, so counts and shares are approximate.", "A shell's centre is the mean energy of the middle 80% of its filled states, over all its element's atoms, and its marks are the means around their 10% and 90% points. Its count includes its share of the bonds, so a formally empty shell has one too.", "Energies are from the Fermi level, and states are counted down to −12 eV, or −17 for La 5d. A shell may have gaps between its marks, so its centre is a mean and needn't be a level. Weight in a distant band can pull a mark far out, and the centre too.", "Densities of states are of both spins, and are converged to about 5%, except beside narrow peaks and in dips. Those at the Fermi level are averaged over about 0.1 eV, so beside a steep edge they take in its tail.", "The d shell of La is wide enough to take in part of the neighbours' states, so its weight in the filled states and at the Fermi level can be too high.", "The f shell of La is empty in the free atom, so its count is mixed in from other states, and its weight in the filled states and at the Fermi level depends much on the projection."], "caution": "Some of these results are doubtful; see the notes after them.", "structure": {"cell": {"a": 4.294, "b": 16.725, "c": 4.26}, "sites": [["La", "2a", 0, 0, 0], ["Mg", "4i", 0, 0.3222, 0], ["Mg", "4j", 0, 0.1778, 0.5], ["Pd", "4j", 0, 0.4192, 0.5]], "relaxed_in": "r²SCAN", "starting_structure": "a calculated one from the Alexandria database"}, "values": {"filled_shells": {"La 5d": {"electrons_per_atom": 2.2, "centre_eV": -2.09, "lower_mark_eV": -4.1, "upper_mark_eV": -0.2}, "La 4f": {"electrons_per_atom": 0.1, "centre_eV": -1.86, "lower_mark_eV": -3.7, "upper_mark_eV": -0.2}, "Pd 4d": {"electrons_per_atom": 9.5, "centre_eV": -3.22, "lower_mark_eV": -3.9, "upper_mark_eV": -2.3}}, "states_at_the_fermi_level_per_eV_per_atom": 0.5, "mean_states_per_eV_per_atom_in_ranges_from_the_fermi_level": {"−1.5 to 0 eV": 0.42, "−0.3 to 0 eV": 0.48, "0 to 0.3 eV": 0.53, "0 to 1.5 eV": 0.6}, "shares_at_the_fermi_level_percent": {"La 5d": 27, "Pd 4d": 8, "La 4f": 3, "the rest": 62}, "states_at_the_fermi_level_per_eV_per_atom_of_its_element": {"La 5d": 0.96, "La 4f": 0.1, "Pd 4d": 0.14}}, "ground_state": {"method": "r²SCAN", "program": "our DFT code", "energy_above_hull_meV_per_atom": 72, "magnetic_order": "none"}, "notes_on_the_results": {"notes": ["Within 1.5 eV of the Fermi level the density of states, per eV and atom and averaged over about 0.1 eV, is highest (0.73) at the upper end of that range. Within 1.5 eV of the Fermi level it is lowest (0.32) at −1.20 eV.", "The rest of the states lies in shells that aren't named, such as most elements' outer s, or in no orbital, as between the atoms. At the Fermi level it is so large that the named shells are a poor description. Most metals' empty p shells aren't projected on, so their neighbours' counts and shares take in part of that weight.", "The remaining notes are on the crystal's structure and ground state.", "Another structure of this formula, one from Alexandria in space group P4_2/mnm, lies 64 meV per atom below the crystal."]}, "run_times": {"this_property": ["Our DFT code, r²SCAN single point with density of states (7 atoms, 648 k-points, 16×16×16 k-mesh for the density of states): 44 s on 16 vCPUs (Intel Xeon)."]}}